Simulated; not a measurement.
{"material": "amorphous SiO₂/largely crystalline HfO₂ with an oxide layer of 75% Sr and 25% Zr", "family": "dipole layers between amorphous silica and largely crystalline hafnia", "design": {"dopant": "Sr", "codopant": "Zr", "share": 25}, "added_cations_1e14_per_cm2": {"Sr": 5.44, "Zr": 1.81}, "method": "Learned potentials made this structure. NEP89 quenched the two films, and PET-MAD relaxed them, and then, with every mass set to 25 u, melted the middle of the stack at 5000 K, held it at 3200 K for 4.5 ps, cooled it to 1400 K in 9 ps and then to 100 K, and relaxed it. r²SCAN at 500 eV (PAW, Γ point, dipole correction) then relaxed it for up to 12 steps, towards 0.12 eV/Å. Atoms tagged 0 stayed where the potentials put them, and those tagged 2 moved as one body. The undoped stacks' and crystalline oxides' values were calculated beforehand in the DFT code, with the same PAW files. A threshold shift is the vacuum step of a blank, which is the same stack with a layer of HfO₂, less this stack's.", "check_against_measurements": "This method missed its check: for six elements, differences between mean shifts were 0.32 V off, where 0.25 was allowed and predicting no change gives 0.44. That supports a large change's direction, and not its size. The other quantities are unchecked. Measured with Sr alone, in other stacks: the most negative of five caps of unknown dose (Kirsch et al., Applied Physics Letters, 2008), whose shifts were 0.25 to 0.6 V in size (Sivasubramani et al., VLSI Symposium 2007). No measured shift was compared for Zr.", "limits": "There is no silicon channel, gate metal or fixed charge, and the layer was put at the interface by hand. The potentials have no explicit long-range electrostatics. PET-MAD's energies favour large dipoles more than r²SCAN's do, so it probably exaggerates differences between layers. The slab's free faces can set its gap. The melt's height is fixed by an assumed volume for each oxide, which the added thickness mostly repeats.", "note": "This is one small glass. Its step scatters from glass to glass by 0.6 to 1.2 V, depending on the layer, so only the mean of many is a prediction. A state's shares are as the DFT code divides it among the atoms, and another division would give other shares.", "zero_of_the_shifts": "The blank only adds HfO₂ to HfO₂, which should shift nothing, yet its vacuum step lies 0.26 ± 0.05 V from that of the stack with no layer, for an unknown cause. So the zero of these shifts is unsure by about that much, and those from the blank were mostly more negative than the measured ones.", "threshold_shift_of_all_cells_V": {"mean": -1.057, "standard_error": 0.075, "cells": 128, "mean_from_the_stack_with_no_layer": -0.793}, "r2SCAN": {"vacuum_step_hafnia_less_silica_eV": -0.567, "slab_gap_eV": 4.366, "highest_filled_state_shares": {"O": 0.92, "Si": 0.0, "Hf": 0.04, "Sr": 0.03, "Zr": 0.0}, "lowest_empty_state_shares": {"O": 0.4, "Si": 0.0, "Hf": 0.6, "Sr": 0.0, "Zr": 0.0}, "threshold_shift_V": -1.059, "largest_force_left_eV_per_angstrom": 0.328, "dopants": {"Sr": {"effective_coordination_number": 5.52, "oxygen_bond_angstrom": 2.586, "share_of_its_oxygens_on_Si": 0.57, "share_of_its_oxygens_on_Hf": 0.43}, "Zr": {"effective_coordination_number": 4.58, "oxygen_bond_angstrom": 2.029, "share_of_its_oxygens_on_Si": 0.44, "share_of_its_oxygens_on_Hf": 0.44}}, "Si_O_Si_bridges": 42, "oxygens_on_one_Si": 12, "O_O_bonds": 0}, "structure_from_the_learned_potentials": {"cell_angstrom": [10.5, 10.5, 29.0], "elements": "O Si O O O O O O O O O O O Si Si Si O O Si Si O O O O Si Si O Si Si O Si O Si O O O O Si O Si Si O O O Si O O O O O Si O O O O O O O Si O Si O Si O O Si Si Si Si O O O O Hf O O O Hf O O O Hf O O Hf O O Hf Hf O O Hf O O O O Hf O O O O Hf Hf O Hf O Hf Hf O Hf O O O Hf O O Hf O O Hf O O O Hf Hf O Hf O O O O Hf Hf O O Hf O O O O O Hf O O Sr O O Sr Zr O O O Sr O Zr Sr O O O Sr Sr O", "tags": "100110001110111100110010000011100110110001111101011010011110000111001100121121222111221122211111122121222221211212221121221121112212211221112221111111111111111111", "positions_angstrom": [[8.949, 10.166, 12.083], [8.002, 7.991, 6.075], [7.133, 3.147, 7.446], [7.97, 6.562, 9.544], [1.113, 6.344, 10.558], [8.863, 3.274, 5.538], [6.727, 7.056, 5.688], [1.797, 2.548, 8.525], [9.402, 8.777, 9.956], [5.151, 5.609, 13.102], [3.175, 7.863, 9.891], [3.029, 1.208, 6.611], [0.953, 9.429, 12.014], [8.586, 0.977, 12.997], [0.083, 3.344, 12.095], [8.091, 6.351, 15.814], [7.755, 9.486, 5.413], [6.931, 1.698, 5.189], [4.9, 5.03, 11.648], [4.914, 9.844, 12.172], [6.109, 5.636, 7.821], [7.339, 0.576, 7.549], [0.215, 3.046, 10.499], [2.779, 5.827, 8.426], [5.842, 5.8, 6.234], [6.678, 1.872, 8.316], [9.803, 2.257, 7.994], [6.895, 0.259, 5.99], [4.464, 8.689, 9.364], [6.61, 6.754, 16.414], [0.39, 6.267, 12.029], [10.271, 7.116, 8.206], [10.006, 3.238, 6.675], [1.495, 6.313, 13.157], [5.269, 3.428, 11.567], [5.298, 10.439, 5.993], [5.96, 5.725, 10.606], [6.064, 2.031, 11.407], [10.113, 4.796, 7.121], [2.876, 5.554, 6.827], [8.895, 7.682, 8.864], [6.813, 1.955, 9.943], [9.536, 2.307, 12.81], [5.152, 9.328, 10.666], [9.959, 9.052, 11.46], [1.47, 3.082, 12.88], [8.03, 8.326, 7.659], [3.466, 5.323, 10.929], [1.516, 6.285, 6.242], [3.392, 9.513, 12.615], [1.938, 9.583, 13.369], [4.183, 9.732, 8.158], [7.145, 1.636, 12.536], [0.881, 2.665, 6.026], [4.234, 6.1, 6.103], [0.598, 0.591, 9.828], [5.984, 9.36, 13.223], [4.844, 0.984, 11.79], [2.619, 6.326, 9.958], [3.01, 3.944, 6.633], [10.464, 6.344, 6.782], [6.355, 4.455, 5.418], [4.367, 0.51, 7.196], [10.024, 4.88, 12.196], [1.832, 0.635, 13.822], [6.392, 6.374, 9.204], [2.219, 2.569, 6.945], [7.271, 3.165, 5.833], [0.375, 2.011, 9.209], [5.63, 7.735, 8.857], [9.401, 7.14, 5.776], [5.075, 1.674, 8.099], [7.306, 2.768, 20.169], [9.078, 10.192, 23.383], [3.709, 1.713, 15.964], [1.995, 0.339, 17.99], [5.578, 8.729, 21.99], [9.05, 4.017, 19.849], [2.078, 0.952, 21.803], [2.079, 3.477, 21.992], [7.329, 0.986, 23.759], [7.168, 6.857, 18.412], [3.707, 6.814, 16.183], [9.13, 8.142, 18.184], [7.328, 7.61, 22.28], [3.827, 6.236, 23.751], [0.066, 5.256, 19.504], [3.792, 1.449, 17.984], [2.079, 10.194, 23.385], [3.83, 9.044, 23.811], [9.076, 0.946, 21.8], [5.55, 9.55, 19.716], [7.327, 0.032, 19.766], [0.352, 8.032, 20.16], [1.988, 8.25, 18.151], [9.088, 2.929, 18.204], [7.267, 1.602, 18.295], [3.829, 0.986, 23.755], [2.079, 8.727, 21.992], [7.326, 8.027, 20.151], [5.579, 6.203, 21.798], [1.96, 4.202, 19.826], [3.828, 2.361, 22.284], [9.078, 3.472, 21.995], [5.579, 4.945, 23.38], [7.325, 3.796, 23.81], [3.827, 7.612, 22.282], [0.379, 1.572, 18.345], [7.327, 9.044, 23.806], [3.795, 7.11, 18.169], [2.36, 5.766, 18.672], [0.33, 3.793, 23.81], [5.361, 2.813, 18.457], [5.579, 10.195, 23.383], [9.08, 8.723, 21.992], [0.326, 6.234, 23.76], [9.082, 9.482, 19.687], [3.793, 8.104, 20.131], [9.082, 6.196, 21.799], [2.071, 9.522, 19.706], [2.073, 6.2, 21.801], [3.829, 3.795, 23.809], [0.324, 2.772, 20.17], [0.366, 6.879, 18.354], [0.328, 7.607, 22.285], [2.231, 2.836, 18.423], [5.667, 4.18, 19.845], [5.563, 8.258, 18.217], [0.329, 9.043, 23.811], [7.328, 6.237, 23.751], [3.823, 0.178, 19.727], [2.078, 4.944, 23.383], [7.327, 2.359, 22.285], [5.593, 0.318, 17.887], [5.256, 5.701, 18.576], [0.329, 2.358, 22.284], [5.578, 3.478, 21.989], [0.634, 6.672, 16.375], [8.621, 7.651, 15.016], [0.315, 0.066, 19.843], [5.581, 0.952, 21.803], [9.079, 4.944, 23.383], [0.326, 0.984, 23.755], [9.14, 0.372, 17.97], [5.202, 4.865, 15.538], [2.559, 4.384, 15.163], [0.589, 2.078, 16.238], [10.039, 9.361, 15.869], [2.05, 6.427, 15.093], [7.499, 5.268, 19.643], [8.566, 0.57, 14.534], [3.809, 3.765, 20.417], [2.337, 1.293, 11.326], [7.047, 2.097, 16.422], [2.061, 2.429, 14.974], [6.135, 0.169, 15.37], [8.754, 5.845, 17.252], [1.657, 8.582, 14.567], [7.793, 5.142, 14.771], [8.93, 3.13, 15.585], [7.283, 7.091, 12.992], [9.765, 7.505, 12.103]]}, "structure_after_r2SCAN": {"cell_angstrom": [10.5, 10.5, 29.0], "elements": "O Si O O O O O O O O O O O Si Si Si O O Si Si O O O O Si Si O Si Si O Si O Si O O O O Si O Si Si O O O Si O O O O O Si O O O O O O O Si O Si O Si O O Si Si Si Si O O O O Hf O O O Hf O O O Hf O O Hf O O Hf Hf O O Hf O O O O Hf O O O O Hf Hf O Hf O Hf Hf O Hf O O O Hf O O Hf O O Hf O O O Hf Hf O Hf O O O O Hf Hf O O Hf O O O O O Hf O O Sr O O Sr Zr O O O Sr O Zr Sr O O O Sr Sr O", "tags": "100110001110111100110010000011100110110001111101011010011110000111001100121121222111221122211111122121222221211212221121221121112212211221112221111111111111111111", "positions_angstrom": [[8.686, 10.343, 11.823], [8.002, 7.991, 6.075], [7.133, 3.147, 7.446], [7.945, 6.603, 9.57], [1.001, 6.436, 10.474], [8.863, 3.274, 5.538], [6.727, 7.056, 5.688], [1.797, 2.548, 8.525], [9.41, 8.898, 9.812], [5.136, 5.621, 13.045], [3.103, 7.918, 9.834], [3.029, 1.208, 6.611], [0.707, 9.636, 12.043], [8.482, 1.146, 12.785], [-0.033, 3.584, 11.9], [7.948, 6.794, 15.806], [7.755, 9.486, 5.413], [6.931, 1.698, 5.189], [4.811, 5.092, 11.593], [4.794, 9.93, 12.111], [6.109, 5.636, 7.821], [7.339, 0.576, 7.549], [0.128, 3.374, 10.299], [2.779, 5.827, 8.426], [5.842, 5.8, 6.234], [6.678, 1.872, 8.316], [9.803, 2.257, 7.994], [6.895, 0.259, 5.99], [4.441, 8.691, 9.366], [6.391, 7.148, 16.252], [0.204, 6.48, 11.912], [10.271, 7.116, 8.206], [10.006, 3.238, 6.675], [1.289, 6.697, 13.028], [5.034, 3.456, 11.423], [5.298, 10.439, 5.993], [5.892, 5.731, 10.552], [5.986, 2.143, 11.323], [10.113, 4.796, 7.121], [2.876, 5.554, 6.827], [8.895, 7.682, 8.864], [6.824, 2.053, 9.919], [9.479, 2.439, 12.529], [5.157, 9.223, 10.708], [9.804, 9.246, 11.35], [1.377, 3.439, 12.657], [8.03, 8.326, 7.659], [3.356, 5.433, 10.949], [1.516, 6.285, 6.242], [3.218, 9.71, 12.387], [1.82, 9.94, 13.226], [4.183, 9.732, 8.158], [7.048, 1.919, 12.501], [0.881, 2.665, 6.026], [4.234, 6.1, 6.103], [0.549, 0.822, 10.034], [5.773, 9.516, 13.272], [4.843, 1.012, 11.591], [2.526, 6.397, 9.927], [3.01, 3.944, 6.633], [10.464, 6.344, 6.782], [6.355, 4.455, 5.418], [4.367, 0.51, 7.196], [9.843, 5.086, 12.106], [1.849, 1.017, 13.599], [6.373, 6.402, 9.188], [2.219, 2.569, 6.945], [7.271, 3.165, 5.833], [0.341, 2.141, 9.231], [5.593, 7.744, 8.817], [9.401, 7.14, 5.776], [5.075, 1.674, 8.099], [6.924, 3.623, 19.715], [8.656, 11.186, 22.979], [3.399, 2.487, 15.862], [1.671, 1.19, 17.723], [5.155, 9.723, 21.586], [8.628, 4.907, 19.202], [1.656, 1.946, 21.399], [1.656, 4.471, 21.587], [6.906, 1.98, 23.355], [6.734, 7.639, 18.203], [3.457, 7.309, 15.939], [8.718, 8.881, 17.876], [6.905, 8.604, 21.876], [3.404, 7.23, 23.347], [-0.245, 6.057, 19.374], [3.394, 2.405, 17.887], [1.656, 11.188, 22.98], [3.407, 10.038, 23.407], [8.654, 1.94, 21.396], [5.14, 10.405, 19.351], [6.947, 0.887, 19.394], [-0.04, 8.91, 19.788], [1.564, 9.048, 17.758], [8.669, 3.666, 17.658], [6.896, 2.366, 17.882], [3.406, 1.98, 23.35], [1.656, 9.721, 21.588], [6.86, 8.936, 19.782], [5.156, 7.197, 21.394], [1.538, 4.924, 19.408], [3.406, 3.355, 21.88], [8.656, 4.466, 21.591], [5.156, 5.94, 22.976], [6.903, 4.79, 23.406], [3.404, 8.606, 21.877], [-0.048, 2.339, 17.949], [6.905, 10.038, 23.402], [3.393, 7.928, 17.833], [2.018, 6.568, 18.444], [-0.093, 4.787, 23.406], [5.163, 3.836, 17.798], [5.157, 11.189, 22.979], [8.657, 9.717, 21.588], [-0.097, 7.228, 23.356], [8.682, 10.31, 19.294], [3.412, 8.982, 19.718], [8.659, 7.19, 21.395], [1.668, 10.359, 19.328], [1.65, 7.194, 21.397], [3.406, 4.79, 23.405], [-0.152, 3.6, 19.715], [-0.021, 7.612, 18.136], [-0.095, 8.601, 21.881], [1.649, 3.73, 17.866], [5.269, 4.94, 19.437], [5.21, 9.114, 17.73], [-0.094, 10.037, 23.407], [6.905, 7.231, 23.347], [3.396, 1.015, 19.503], [1.655, 5.938, 22.979], [6.904, 3.353, 21.881], [5.117, 1.212, 17.729], [4.814, 6.602, 18.441], [-0.094, 3.352, 21.88], [5.156, 4.472, 21.585], [0.297, 7.186, 16.206], [8.405, 8.12, 14.999], [-0.098, 0.902, 19.474], [5.158, 1.946, 21.398], [8.656, 5.938, 22.979], [-0.096, 1.978, 23.351], [8.739, 1.091, 17.589], [4.878, 5.117, 15.525], [2.246, 4.874, 14.987], [0.202, 2.53, 15.836], [9.993, 9.838, 15.678], [1.761, 6.863, 14.967], [7.018, 6.091, 19.466], [8.524, 0.746, 14.315], [3.413, 3.995, 19.761], [2.475, 1.762, 11.235], [6.695, 2.373, 15.944], [1.813, 2.911, 14.772], [6.162, 0.011, 15.512], [8.521, 6.445, 17.374], [1.568, 9.016, 14.493], [7.794, 5.558, 14.787], [8.564, 3.339, 15.019], [7.132, 7.297, 13.0], [9.553, 7.684, 11.958]]}, "run_times": ["melt and quench of 2 cells with the learned potential PET-MAD, 64 runs (162 atoms): 3,407 to 6,170 s each on 4 vCPUs (AMD EPYC).", "r²SCAN relaxation, 128 runs (162 atoms): 111 to 1,262 s each on 16 vCPUs (AMD EPYC, Intel Xeon).", "HSE06 single point, 4 runs (162 atoms): 439 to 702 s each on 16 vCPUs (AMD EPYC)."]}